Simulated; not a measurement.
{"formula": "Tl2Co3F8", "space_group": "C2/m", "property": "electric field gradients and quadrupole couplings", "method": {"name": "r²SCAN+U+rVV10 (U = 2.3 eV on Co)", "program": "dft", "known_error": "In our tests on 74 crystals, none a known magnet or with a U, 83 quadrupole couplings lay typically 10% from the measured ones, but small ones can be far off, and in four salts with nearly degenerate d orbitals Fe's Mössbauer splittings were mostly 1.6 to 3 times too large."}, "notes": ["The gradients are for atoms at rest. Vzz is the tensor's principal value of largest size. A coupling is the size of eQVzz/h, for the isotope's tabulated quadrupole moment Q (Stone, IAEA, INDC(NDS)-0833, 2021). A site's number counts its element's sites in the structure's order.", "Spin–orbit coupling is left out, which can move the gradients at and beside Tl. In our tests it moved some heavy elements' by next to nothing, and Bi's in Bi₂Se₃ by over half.", "We haven't compared a gradient at Tl with measurement, so the known error doesn't cover it.", "The gradients are those of the magnetic state, whose order, uneven filling of the orbitals or slight distortion can give a site a gradient or an asymmetry that the structure's symmetry forbids. Where it makes a site's atoms differ, the largest is given. An NQR line leaves out the hyperfine field of that order, which would split it.", "The remaining notes are on the crystal's structure and ground state.", "In our tests on five chlorides and bromides, the gap in r²SCAN with a U was up to 1.5 eV too narrow. We have tested no fluoride, whose gap may be several eV too narrow.", "With spin–orbit coupling a gap in r²SCAN+U+rVV10 is usually too narrow, so it needn't be nearer the real one than the gap without.", "r²SCAN+U+rVV10 can choose the wrong magnetic order, or give one to a crystal that really has none."], "caution": "Some of these results are doubtful; see the notes after them.", "structure": {"cell": {"a": 13.104, "b": 6.248, "c": 5.404, "beta": 108.46}, "sites": [["Tl", "4i", 0.2851, 0, 0.8302], ["Co", "2a", 0, 0, 0], ["Co", "4h", 0, 0.2548, 0.5], ["F", "4i", 0.0833, 0, 0.4005], ["F", "4i", 0.4057, 0, 0.5446], ["F", "8j", 0.0831, 0.2294, 0.884]], "relaxed_in": "r²SCAN+U+rVV10 (U = 2.3 eV on Co)", "starting_structure": "a calculated one from the Alexandria database"}, "values": {"sites": {"Tl": {"Vzz_1e21_V_per_m2": -9.89, "asymmetry": 0.39}, "Co1": {"Vzz_1e21_V_per_m2": 8.55, "asymmetry": 1.0, "isotope": "59Co", "quadrupole_coupling_size_MHz": 86.8, "highest_NQR_line_MHz": 16.6}, "Co2": {"Vzz_1e21_V_per_m2": 8.92, "asymmetry": 0.75, "Vzz_axis": "at 56° to its shortest bond (to F)", "isotope": "59Co", "quadrupole_coupling_size_MHz": 90.6, "highest_NQR_line_MHz": 18.3}, "F1": {"Vzz_1e21_V_per_m2": -2.24, "asymmetry": 0.08}, "F2": {"Vzz_1e21_V_per_m2": -5.73, "asymmetry": 0.28}, "F3": {"Vzz_1e21_V_per_m2": -5.86, "asymmetry": 0.31}}}, "ground_state": {"method": "r²SCAN+U+rVV10", "program": "dft", "energy_above_hull_meV_per_atom": 62, "magnetic_order": "ferromagnetic", "kind_of_order_is_decided_in_this_method": false}, "notes_on_the_results": {"notes": ["By Löwdin's projections, Co1's d orbitals hold 7.19 electrons, and dxy + dx²−y² − (dxz + dyz)/2 − dz² is +0.25, with z along the axis of Vzz; Co2's d orbitals hold 7.19 electrons, and dxy + dx²−y² − (dxz + dyz)/2 − dz² is +0.29, with z along the axis of Vzz. These counts move charge from anions to cations, so they compare only between sites with like neighbours, and to about 0.03 electron. A positive imbalance makes Vzz more positive, but uneven p orbitals, which aren't counted, often outweigh it.", "Where the asymmetry is near 1, Vzz's sign and axis say little.", "The remaining notes are on the crystal's structure and ground state.", "The magnetic order is undecided, since the lowest states are too close to rank with confidence.", "The gap depends on the order: in r²SCAN+U+rVV10 and on the same k-points, another state, with opposed spins and no net moment, has a gap that is 0.15 eV wider.", "The electrons with a U may settle in several states, and this is the lowest that a search found in this cell."]}, "run_times": {"this_property": ["r²SCAN+U+rVV10 single point with electric field gradients (13 atoms, 192 k-points, spin-polarised): 25 s on 16 vCPUs (AMD EPYC).", "r²SCAN+U+rVV10 single point (13 atoms, 192 k-points, spin-polarised): 63 s on 16 vCPUs (Intel Xeon).", "Together these used 23 vCPU-minutes."]}}